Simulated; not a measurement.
{"formula": "Zr3Co2Ir", "space_group": "Cmmm", "property": "orbital make-up of the electronic states", "method": {"name": "r²SCAN, with Löwdin's projections of the states", "program": "our DFT code", "known_error": "In our tests on 61 crystals, our DFT code and VASP agreed within 0.05 eV on a centre and 1 point on a share nine times in ten, but another choice of orbitals often changes a share by 10 to 60% of itself, and typically moves a centre by 0.1 eV, or by 0.3 for an early metal's d and 0.7 for a metal's p."}, "notes": ["Our DFT code projects the states on free atoms' orbitals, made orthogonal by Löwdin's method, and our own script averages over energy, so counts and shares are approximate.", "A shell's centre is the mean energy of the middle 80% of its filled states, over all its element's atoms, and its marks are the means around their 10% and 90% points. Its count includes its share of the bonds, so a formally empty shell has one too.", "Energies are from the Fermi level, and states are counted down to −12 eV, or −17 for Zr 4d. A shell may have gaps between its marks, so its centre is a mean and needn't be a level. Weight in a distant band can pull a mark far out, and the centre too.", "Densities of states are of both spins, and are converged to about 5%, except beside narrow peaks and in dips. Those at the Fermi level are averaged over about 0.1 eV, so beside a steep edge they take in its tail.", "The rest of the states lies in shells that aren't named, such as most elements' outer s, or in no orbital, as between the atoms. Most metals' empty p shells aren't projected on, so their neighbours' counts and shares take in part of that weight.", "These states are calculated without spin–orbit coupling, which would split Ir 5d.", "The remaining notes are on the crystal's structure and ground state.", "r²SCAN can give a metal moments that are too large, or that the real one lacks, and can choose the wrong order."], "structure": {"cell": {"a": 4.566, "b": 13.727, "c": 3.265}, "sites": [["Zr", "2a", 0, 0, 0], ["Zr", "4i", 0, 0.3302, 0], ["Co", "4j", 0, 0.1661, 0.5], ["Ir", "2c", 0.5, 0, 0.5]], "relaxed_in": "r²SCAN", "starting_structure": "a calculated one from the Alexandria database"}, "values": {"filled_shells": {"Zr 4d": {"electrons_per_atom": 3.1, "centre_eV": -2.63, "lower_mark_eV": -4.7, "upper_mark_eV": -0.5}, "Co 3d": {"electrons_per_atom": 7.7, "centre_eV": -2.49, "lower_mark_eV": -3.9, "upper_mark_eV": -1.4}, "Ir 5d": {"electrons_per_atom": 7.9, "centre_eV": -3.54, "lower_mark_eV": -4.7, "upper_mark_eV": -1.9}}, "states_at_the_fermi_level_per_eV_per_atom": 0.6, "mean_states_per_eV_per_atom_in_ranges_from_the_fermi_level": {"−1.5 to 0 eV": 0.69, "−0.3 to 0 eV": 0.54, "0 to 0.3 eV": 0.58, "0 to 1.5 eV": 0.97}, "shares_at_the_fermi_level_percent": {"Zr 4d": 61, "Co 3d": 12, "Ir 5d": 10, "the rest": 17}, "states_at_the_fermi_level_per_eV_per_atom_of_its_element": {"Zr 4d": 0.74, "Co 3d": 0.22, "Ir 5d": 0.36}}, "ground_state": {"method": "r²SCAN", "program": "our DFT code", "energy_above_hull_meV_per_atom": 0, "magnetic_order": "ferromagnetic"}, "notes_on_the_results": {"notes": ["Within 1.5 eV of the Fermi level the density of states, per eV and atom and averaged over about 0.1 eV, is highest (1.90) at +1.35 eV. Within 1.5 eV of the Fermi level it is lowest (0.46) at −0.80 eV."]}, "run_times": {"this_property": ["Our DFT code, r²SCAN single point with density of states, 2 runs (6 atoms, 4,500-point k-mesh for the density of states, spin-polarised): 66 s (704 k-points) and 97 s (2,704 k-points) on 16 vCPUs (AMD EPYC)."]}}